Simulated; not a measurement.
{"formula": "CaZrO3", "space_group": "Pnma", "property": "effective masses", "method": {"name": "r²SCAN without spin–orbit coupling or phonons, as the bare bands' conductivity masses, averaged over each edge's carriers at 300 K", "program": "The DFT code and BoltzTraP2 26.3.1", "known_error": "In our tests against HSE06 with spin–orbit coupling, r²SCAN's mean masses were 8% off for the electrons of 12 semiconductors and 13% off for the holes of nine, which were mostly too light."}, "notes": ["A carrier's mass is the harmonic mean over directions.", "The distance to the next band is the least at one k-point, among the states within 0.1 eV of the edge.", "The remaining notes are on the crystal's structure and ground state.", "The gap in r²SCAN is typically 20 to 30% too narrow, by our tests."], "caution": "The crystal's structure or ground state is in some doubt; see the notes after the results.", "values": {"electron_mass_mₑ": 1.0, "electron_masses_by_direction_mₑ": {"along b": 0.82, "along a": 1.0, "along c": 1.3}, "electron_density_of_states_mass_mₑ": 0.95, "effective_density_of_conduction_states_at_300_K_per_cm3": 2.3e+19, "conduction_bottom_at": "Γ", "distance_to_the_next_conduction_band_eV": 0.08, "hole_mass_mₑ": 2.7, "hole_masses_by_direction_mₑ": {"along b": 1.4, "along c": 4.7, "along a": 6.1}, "hole_density_of_states_mass_mₑ": 3.9, "effective_density_of_valence_states_at_300_K_per_cm3": 2e+20, "valence_top_at": "Γ", "distance_to_the_next_valence_band_eV": 0.0}, "structure": {"cell": {"a": 5.77, "b": 8.013, "c": 5.579}, "sites": [["Ca", "4c", 0.0516, 0.25, 0.4861], ["Zr", "4a", 0, 0, 0], ["O", "4c", 0.4583, 0.25, 0.6079], ["O", "8d", 0.2002, 0.5573, 0.6976]], "relaxed_in": "r²SCAN", "starting_structure": "a measured one from the Crystallography Open Database"}, "ground_state": {"method": "r²SCAN", "program": "dft", "energy_above_hull_meV_per_atom": 0, "magnetic_order": "none"}, "notes_on_the_results": {"notes": ["The remaining notes are on the crystal's structure and ground state.", "Learned potentials relaxed some other structures of this formula and put them higher, and DFT didn't calculate them, so one may still be lower."]}, "run_times": {"this_property": ["r²SCAN single point with band energies, 6 runs (20 atoms, 36 k-points): from 8 s (bands at 45 k-points) to 30 s (bands at 320 k-points) on 16 vCPUs, summing to 2.1 min.", "BoltzTraP2, band interpolation and Boltzmann transport (20 atoms, 13 bands, 626 irreducible k-points): 22 s on 4 vCPUs (AMD EPYC).", "Together these used 35 vCPU-minutes."]}}